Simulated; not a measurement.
{"formula": "MgZnSe2", "space_group": "I-42d", "property": "core-level shift in X-ray photoemission", "of": {"line": "Se 3d", "reference": "2H-NbSe₂, in space group 194"}, "method": {"name": "r²SCAN without spin–orbit coupling, with a core electron taken out of one atom in a supercell of 64 atoms, and the valence electrons relaxed (ΔSCF). Our own script subtracts the reference crystal's result", "program": "VASP 6.6.1, with our DFT code and pydefect 0.10.1 for a charged supercell's images", "known_error": "In our tests on 31 lines of mostly covalent crystals with a gap and no oxygen or halogen, it missed the measured shifts by 0.3 eV on average, usually too high, and by about 0.9 in diamond, AlN and ZnS, while in ionic oxides most shifts were about 1 eV too high."}, "notes": ["The hole leaves the supercell charged. The screening part includes a correction of +0.35 eV for its periodic images, with the electrons' permittivity of 5.2 that our DFT code gives in r²SCAN.", "Counted from the valence band's top, as the known error's measurements of such crystals are too, a shift tells as much of that top as of the atom's charge. Counted from the Fermi level, as most spectra are, the line would lie higher by up to that top's real distance from the conduction band. The top is r²SCAN's, whose error differs between kinds of state, so a small shift between two crystals with unlike tops may be the functional's.", "A positive shift is a higher binding energy than the reference's. The initial-state part is from the level's depth in the ground state, and the screening part is positive where the hole is screened less well than in the reference. Satellites, vibrations and surfaces are left out.", "The level's depth is from the crystal's own cell, and the screening part from two runs of the supercell with the same settings, with the hole and without. There the hole's atom is a species of its own, and the others may have softer PAW files.", "The reference was calculated at its measured structure.", "The remaining notes are on the crystal's structure and ground state.", "The gap in r²SCAN+rVV10 is typically 20 to 30% too narrow, by our tests."], "structure": {"cell": {"a": 5.8, "c": 11.514}, "sites": [["Mg", "4a", 0, 0, 0], ["Zn", "4b", 0, 0, 0.5], ["Se", "8d", 0.2657, 0.25, 0.125]], "relaxed_in": "r²SCAN+rVV10", "starting_structure": "a calculated one from the Alexandria database"}, "values": {"binding_energy_from_the_valence_band_top_eV": 53.0, "binding_energy_shift_eV": -0.1, "initial_state_part_eV": -1.14, "screening_part_eV": 1.05, "counted_from": "the valence band's top", "reference_counted_from": "the Fermi level"}, "ground_state": {"method": "r²SCAN+rVV10", "program": "our DFT code", "energy_above_hull_meV_per_atom": 25, "magnetic_order": "none"}, "run_times": {"this_property": ["Our DFT code, r²SCAN DFPT permittivity and Born charges with their ground state (8 atoms, 5×5×5 k-mesh, further k-points of its own for the field's response): 21 s on 16 vCPUs (AMD EPYC).", "pydefect, image-charge correction: 3 s on 4 vCPUs (AMD EPYC).", "Its runs, timed or not, include those on its reference."]}}